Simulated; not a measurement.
{"formula": "Zr2Ni6Ge", "space_group": "P-3m1", "property": "plasma frequency and Fermi velocity", "method": {"name": "r²SCAN", "program": "The DFT code and BoltzTraP2 26.3.1", "known_error": "In our tests on 28 metals, its plasma frequencies missed the measured ones by 13% in the median and were mostly too high, most of all in the magnets Fe and FeSn, at 1.7 and 2.6 times the measured."}, "notes": ["BoltzTraP2 interpolated the bands from 4218 irreducible k-points. The sums over the Fermi surface are at 300 K, without spin–orbit coupling. The plasma frequency is Drude's, unscreened. All electrons are taken to have one mean free path λ, which isn't calculated. Correlations that make electrons heavier are left out."], "values": {"plasma_frequency_eV": 3.28, "rms_fermi_velocity_1e5_m_per_s": 2.86, "resistivity_times_mean_free_path_1e-16_ohm_m2": 14.5, "lowest_plasma_frequency_eV": 2.92, "highest_plasma_frequency_eV": 3.91, "resistivity_times_mean_free_path_along_best_axis_1e-16_ohm_m2": 12.6, "resistivity_times_mean_free_path_along_worst_axis_1e-16_ohm_m2": 15.8}, "structure": {"cell": {"a": 5.047, "c": 5.412}, "sites": [["Zr", "2d", "1/3", "2/3", 0.1632], ["Ni", "6i", 0.1755, 0.8245, 0.6719], ["Ge", "1a", 0, 0, 0]], "relaxed_in": "r²SCAN", "starting_structure": "a calculated one from the Alexandria database"}, "ground_state": {"method": "r²SCAN", "program": "dft", "energy_above_hull_meV_per_atom": 76, "magnetic_order": "none"}, "notes_on_the_results": {"notes": ["The plasma frequency is 2.92 eV in the ab plane and 3.91 along c, with a root mean square of 3.28. On their own k-mesh, these sums have 0.67 states per eV and atom at the Fermi level.", "The resistivity times λ is 15.8 × 10⁻¹⁶ Ω m² in the ab plane and 12.6 along c, with a harmonic mean of 14.5."]}, "run_times": {"this_property": ["r²SCAN single point with band energies (9 atoms, 486 k-points, bands at 88 k-points): 18 s on 4 vCPUs (AMD EPYC).", "r²SCAN single point with band energies, 12 runs (9 atoms, 486 k-points): from 8 s (bands at 181 k-points) to 41 s (bands at 320 k-points) on 16 vCPUs, summing to 3.3 min.", "BoltzTraP2, band interpolation and Boltzmann transport, 4 runs (9 atoms, 6 bands): from 3 s (181 irreducible k-points) to 10 s (1,286 irreducible k-points) on 4 vCPUs (Intel Xeon), summing to 21 s.", "BoltzTraP2, band interpolation and Boltzmann transport (9 atoms, 6 bands, 4,218 irreducible k-points): 69 s on 32 vCPUs (Intel Xeon).", "Together these used 92 vCPU-minutes."]}}